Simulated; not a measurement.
{"formula": "Ga2Se3", "space_group": "Cc", "property": "an insulator's gap by GW with its levels iterated, and r²SCAN's screening held", "method": {"name": "evGW₀, starting from the crystal as relaxed in r²SCAN", "program": "VASP 6.6.1; our DFT code", "as_run": ["evGW₀, by VASP on top of our DFT code's G₀W₀, on the structure that r²SCAN relaxed in our DFT code, without spin–orbit coupling or phonons. The levels in G are iterated, while the orbitals and the screening stay r²SCAN's."], "by_quantity": ["band gap, least direct gap: evGW₀"], "in_general": "The quasiparticle levels are put back into the Green's function until they reproduce themselves, while the orbitals and the screening stay r²SCAN's. That suits s and p semiconductors, and fails where r²SCAN's bands are poor. Spin–orbit coupling and phonons are left out. On nine simple solids it missed measured gaps, with phonons' effect removed, by 0.1 eV on average and 0.4 at worst. Our DFT code calculates the first step and VASP the further cycles. Our own scripts extrapolate the first step in plane waves and k-points, add the cycles' change, and interpolate onto denser bands."}, "notes": ["evGW₀, by VASP on top of our DFT code's G₀W₀, on the structure that r²SCAN relaxed in our DFT code, without spin–orbit coupling or phonons. The levels in G are iterated, while the orbitals and the screening stay r²SCAN's."], "values": {"band_gap_by_evGW₀_in_eV": 2.6, "least_direct_gap_by_evGW₀_in_eV": 2.6}, "structure": {"cell": {"a": 6.727, "b": 11.829, "c": 6.696, "beta": 108.6}, "sites": [["Ga", "4a", 0, 0.085, 0], ["Ga", "4a", 0.032, 0.2514, 0.5036], ["Se", "4a", 0.1342, 0.4146, 0.3631], ["Se", "4a", 0.145, 0.2565, 0.8898], ["Se", "4a", 0.1617, 0.0782, 0.3849]], "relaxed_in": "r²SCAN", "starting_structure": "a measured one from the Crystallography Open Database"}, "notes_on_the_results": {"notes": ["Band gap by evGW₀: 2.60 eV, direct, at Γ.", "Between the two edge states r²SCAN gives a gap of 1.63 eV, one step of GW from it gives 2.45 and evGW₀ gives 2.60.", "One step keeps only the share Z of the correction, 0.76 at the top and 0.79 at the bottom, and iterating the levels restores part of the rest.", "Convergence: the first step is our DFT code's, extrapolated in its k-mesh and basis, with a remainder that is fitted to higher cutoffs in small cells. What the cycles add to it is VASP's, on 8 k-points with the screening cut off at 100 eV. The numerical error is about ±0.09 eV, its largest part from the first step's extrapolations."], "on_the_method": {"caveats": ["The numerical error is about ±0.09 eV, its largest part from the first step's extrapolations."], "uncertainty_of_the_calculation": {"band gap": "0.09 eV"}}}, "run_times": {"this_calculation": ["Our DFT code, G₀W₀@r²SCAN quasiparticle energies with their ground state, 4 runs (10 atoms): from 10 s (4 k-points, 647 bands, 100 eV screening cutoff) to 47 s (4 k-points, 1,305 bands, 165 eV screening cutoff) on 4 vCPUs (AMD EPYC), summing to 2.1 min.", "Our DFT code, G₀W₀@r²SCAN quasiparticle energies with their ground state, 2 runs (10 atoms): 23 s (24 k-points, 647 bands, 100 eV screening cutoff) and 31 s (4 k-points, 2,494 bands, 260 eV screening cutoff) on 16 vCPUs (AMD EPYC).", "Our DFT code, r²SCAN single point with band energies (10 atoms, 36 k-points, bands at 9 k-points): 20 s on 4 vCPUs (Intel Xeon)."]}}